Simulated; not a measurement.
{"formula": "Ni2MnGa", "space_group": "Fm-3m", "property": "the elastic constants, and the bulk, shear and Young's moduli, in HSE06", "method": {"name": "small strains in HSE06, starting from the crystal as relaxed in HSE06", "program": "dft", "run_in": "HSE06", "in_general": "The crystal is relaxed in HSE06, with D3 dispersion if its ground state is in HSE06+D3 or has layers, chains or molecules, and strained slightly along each independent direction, in its magnetic order. Each cell's atoms are relaxed on a coarse k-mesh, and r²SCAN's change of stress on a fine one corrects for that, except in magnetic, correlated or nearly gapless insulators. The moduli are Hill's means at 0 K. The DFT code relaxes the crystal and each strained cell's atoms, and gives the stresses. Our own scripts combine them and fit the constants."}, "caution": "Some of these results are doubtful; see the notes after them.", "structure": {"cell": {"a": 5.863}, "sites": [["Ni", "8c", 0.25, 0.25, 0.25], ["Mn", "4a", 0, 0, 0], ["Ga", "4b", 0.5, 0.5, 0.5]], "relaxed_in": "HSE06", "starting_structure": "a calculated one from the Materials Project"}, "values": {"bulk_modulus_in_HSE06_in_GPa": null, "shear_modulus_in_HSE06_in_GPa": null, "Young's_modulus_in_HSE06_in_GPa": null}, "notes_on_the_results": {"notes": ["There are no reliable elastic constants in HSE06. A strained cell lies 3.6 meV per atom lower than it would if its stress were linear in the strain, so the stresses give no reliable elastic constants. That can happen where a strain lets an open shell's orbitals or spins settle into another state, or where the crystal is near an instability.", "A linear fit to the stresses all the same gives, in GPa, C₁₁ = 73.9, C₁₂ = 185, C₄₄ = 117 (atoms relaxed under strains of about 2%). By those the crystal would be mechanically unstable. These numbers may be far off, and don't count as results."]}, "run_times": {"this_calculation": ["r²SCAN relaxation in a fixed cell for the elastic constants, 3 runs (4 atoms, 18×18×18 k-mesh, spin-polarised): from 24 s (1 step) to 2.6 min (3 steps) on 16 vCPUs (Intel Xeon), summing to 5.4 min.", "HSE06 relaxation in a fixed cell for the elastic constants, 3 runs (4 atoms, 432 k-points, spin-polarised): from 59 s (1 step) to 7.0 min (3 steps) on 16 vCPUs (Intel Xeon), summing to 13 min.", "r²SCAN single point for the elastic constants, 6 runs (4 atoms, spin-polarised): from 17 s (432 k-points) to 90 s (18×18×18 k-mesh) on 4 vCPUs (AMD EPYC), summing to 5.1 min.", "r²SCAN single point for the elastic constants, 2 runs (4 atoms, 18×18×18 k-mesh, spin-polarised): 30 to 64 s each on 16 vCPUs.", "HSE06 single point for the elastic constants, 2 runs (4 atoms, 9×9×9 k-mesh, spin-polarised): 4.1 to 4.2 min each on 16 vCPUs (Intel Xeon).", "Together these used 7.8 vCPU-hours."]}}